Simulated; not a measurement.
{"material": "amorphous Si₆₈B₁₇Al₉Ba₆ oxynitride with 21% N", "nominal_atomic_percent": {"Al": 3.41, "B": 6.44, "Ba": 2.27, "N": 13.04, "O": 49.05, "Si": 25.78}, "how_its_cells_were_made": "The learned potential PET-MAD-S 1.6 cooled 6 melts of about 99 atoms (starting temperature 3800 to 4500 K) at 110 to 120 K/ps, with its pressure corrected to DFT's, to 45% of their starting temperature, and then to 300 K in a few ps. VASP, in r²SCAN+rVV10 without spin, then relaxed each glass's atoms and volume at 0 K. Springs kept the hot anions from pairing. So fast a quench leaves more disorder than a real glass has, and the composition may really crystallise or unmix.", "caution": "Some of these results are doubtful; see the notes after them.", "cell": "Number 3 of 6. One cell's values scatter about the glass's.", "atoms_in_the_cell": {"Al": 3, "B": 6, "Ba": 2, "N": 13, "O": 48, "Si": 26}, "structure": {"method": "A learned potential's quench, last relaxed in r²SCAN+rVV10 by our DFT code.", "cubic_cell_side_angstrom": 10.94, "positions_angstrom": {"Al": [[4.2, 4.69, 4.36], [3.48, 5.92, 9.52], [7.37, 9.92, 4.64]], "B": [[2.52, 7.96, 0.36], [7.39, 1.9, 4.96], [5.92, 1.81, 8.99], [9.4, 0.9, 4.03], [1.79, 4.09, 8.84], [4.78, 1.11, 1.64]], "Ba": [[6.72, 7.73, 7.52], [1.58, 2.39, 2.2]], "N": [[10.2, 7.48, 3.52], [3.96, 0.37, 6.24], [6.06, 9.99, 5.89], [5.64, 3.18, 8.36], [9.44, 7.28, 7.42], [5.94, 0.58, 8.37], [1.28, 3.28, 9.72], [6.37, 1.88, 5.95], [8.09, 0.71, 4.5], [0.6, 6.06, 5.81], [3.42, 5.96, 5.48], [2.74, 7.59, 9.94], [2.39, 5.05, 8.11]], "O": [[5.17, 5.87, 8.95], [9.84, 10.03, 7.07], [5.87, 4.88, 3.82], [1.99, 7.57, 3.91], [8.06, 7.15, 2.47], [3.47, 0.61, 1.68], [8.85, 2.71, 9.24], [6.59, 4.6, 6.31], [0.45, 8.79, 5.52], [7.84, 3.16, 4.47], [8.32, 5.74, 4.76], [9.97, 4.84, 10.26], [1.12, 4.84, 1.23], [5.82, 0.26, 1.44], [3.44, 5.0, 0.07], [10.29, 6.74, 0.89], [9.8, 1.86, 3.07], [3.69, 8.62, 5.71], [8.11, 8.35, 5.07], [0.45, 8.69, 8.84], [10.08, 2.15, 0.59], [9.26, 9.07, 1.04], [6.71, 9.32, 3.15], [2.46, 1.43, 8.24], [4.99, 2.46, 1.65], [6.22, 1.84, 10.36], [4.3, 10.02, 3.68], [4.29, 10.38, 10.45], [4.28, 3.48, 5.67], [6.17, 4.32, 10.9], [7.66, 5.06, 8.92], [2.17, 9.29, 0.7], [1.26, 0.16, 6.36], [2.55, 7.06, 1.4], [10.44, 0.12, 4.51], [8.85, 8.94, 9.27], [9.92, 4.58, 7.61], [1.91, 0.83, 10.76], [2.69, 9.83, 8.24], [7.61, 2.67, 1.53], [8.69, 0.29, 10.51], [3.16, 4.71, 2.81], [2.23, 7.44, 7.36], [4.67, 7.46, 3.59], [9.69, 4.28, 1.93], [6.88, 9.36, 10.7], [10.86, 1.01, 9.21], [4.91, 8.74, 1.34]], "Si": [[6.25, 2.87, 0.65], [1.41, 1.66, 9.42], [2.68, 5.44, 1.42], [2.04, 8.41, 8.62], [9.17, 2.73, 1.84], [2.21, 5.98, 6.67], [8.47, 9.65, 10.66], [7.13, 4.6, 4.76], [6.11, 4.57, 9.27], [5.21, 8.86, 2.93], [2.63, 0.18, 7.24], [3.43, 7.42, 4.65], [9.96, 8.72, 8.09], [5.59, 3.29, 6.61], [0.55, 7.46, 4.62], [10.24, 5.99, 6.89], [10.92, 10.27, 5.87], [8.56, 7.19, 4.05], [2.94, 10.65, 0.36], [9.6, 1.53, 10.07], [9.09, 4.3, 9.02], [5.55, 9.93, 0.43], [5.7, 0.5, 6.76], [4.44, 9.99, 5.31], [10.51, 5.15, 0.81], [9.51, 7.7, 1.91]]}}, "density": {"method": "The volume that VASP's r²SCAN+rVV10 gave after the learned potential's quench.", "known_error": "It was 4% from the measured density (root mean square) in 45 oxide glasses and dense films.", "g_per_cm3": 2.66}, "thermal_conductivity": {"method": "Calculated by the harmonic theory of Allen and Feldman, in r²SCAN+rVV10 without spin, by our plane-wave PAW DFT code. That relaxed the cell's atoms again at its volume, to 0.003 eV/Å, and found its force constants by perturbation theory, at 500 eV and Γ. They were interpolated to 4×4×4 wavevectors, with the long-ranged forces of the Born charges. A mode's diffusivity sums its couplings to the others by the heat flux, and we gave that sum's delta function a Gaussian's standard deviation of 1.6 meV, which is four spacings of the lower half of the modes. The modes have Bose–Einstein statistics, and the structure is frozen at every temperature. Anharmonicity, the long free paths of sound waves, any electrons' heat and a film's interfaces are left out.", "known_error": "It usually reads low, and it failed its check on films. For about 55 bulk oxide glasses at room temperature, it gave a median 0.8 of the measured value, and 0.65 to 1.1 for eight in ten. About a quarter of those were measured as diffusivities, which we multiplied by our own heat capacities. For 19 oxide and nitride films the median was 0.8 too, but that range was 0.5 to 1.6, and it predicted the changes between one laboratory's films no better than assuming none. In–Zn and In–Ga–Zn oxides read 0.45 to 0.75, and no oxide of Hf or Zr could be checked. Other temperatures are nearly unchecked, and the cold values can be much lower still, as Si₃N₄'s was at 100 K.", "at_300_k_w_per_m_k": 0.857, "along_x_y_and_z_at_300_k_w_per_m_k": [0.839, 0.95, 0.781], "by_temperature_w_per_m_k": {"100 K": 0.394, "150 K": 0.57, "200 K": 0.696, "250 K": 0.788, "300 K": 0.857, "400 K": 0.951, "500 K": 1.01, "600 K": 1.05}}, "dielectric_response": {"method": "Perturbation theory in r²SCAN+rVV10 by our DFT code, on a shifted 2×2×2 mesh, with the ions' part from the harmonic modes at Γ. One soft mode can dominate that part in a cell.", "known_error": "These weren't themselves checked against measurements. In 356 oxide cells both constants were a median 2% above those of a method in VASP, whose static constant erred by about 25% against measured oxides. That one was 1.6 to 1.8 times too high for five of nine films with much La or Zr, and only 0.4 to 0.6 of the four highest measured constants, those of Nb₂O₅, SrTa₂O₆, LaLuO₃ and a bismuth borate.", "electronic_dielectric_constant": 2.6, "static_dielectric_constant": 6.13, "mean_born_charges_e": {"Al": 2.64, "B": 2.02, "Ba": 2.67, "N": -1.98, "O": -1.71, "Si": 3.16}}, "notes_on_the_results": {"caution": ["In this cell, as last relaxed in r²SCAN+rVV10 by our DFT code, boron has only two neighbours within 2 Å at 1 of 6 sites. The learned potential's fast quench often leaves such atoms, which a real glass needn't have. In r²SCAN+rVV10, cells with them typically have a harmonic mode at 1,800 to 2,100 cm⁻¹, which cells without them lack."]}, "run_times": ["r²SCAN+rVV10 relaxation, perturbation theory with a field and Allen–Feldman sums in our DFT code (98 atoms): 490 s on 16 vCPUs (AMD EPYC)."]}